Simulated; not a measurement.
{"formula": "Sr5Mn5O13", "space_group": "P4/m", "property": "electronic permittivity and Born charges", "method": {"name": "HSE06 perturbation theory, with the ions held, on the structure from r²SCAN+U (U = 1.7 eV on Mn), in its magnetic order and averaged over that order's domains", "program": "dft", "known_error": "In our tests of HSE06 on 15 magnetic insulators, beside four in which it gave no value or didn't finish, the electronic permittivity was typically 6% from the measured one, and no crystal's mean error was much over 10%, except in two compounds of Eu, whose values were 20 and 51% too high."}, "notes": ["The structure's stability wasn't tested in HSE06.", "The remaining notes are on the crystal's structure and ground state.", "In our tests on oxides, the gap in r²SCAN with a U missed measured ones by 0.5 eV on average, and was about as often too wide as too narrow.", "r²SCAN+U can choose the wrong magnetic order, or give one to a crystal that really has none."], "caution": "Some of these results are doubtful; see the notes after them.", "structure": {"cell": {"a": 8.622, "c": 3.812}, "sites": [["Sr", "1a", 0, 0, 0], ["Sr", "4j", 0.2177, 0.3846, 0], ["Mn", "1d", 0.5, 0.5, 0.5], ["Mn", "4k", 0.0985, 0.6942, 0.5], ["O", "1c", 0.5, 0.5, 0], ["O", "4j", 0.0877, 0.6677, 0], ["O", "4k", 0.0981, 0.2136, 0.5], ["O", "4k", 0.2901, 0.5728, 0.5]], "relaxed_in": "r²SCAN+U (U = 1.7 eV on Mn)", "starting_structure": "a measured one from the Crystallography Open Database"}, "values": {"electronic_permittivity": null, "refractive_index": null, "principal_refractive_indices": null, "birefringence": null, "reflectance_below_the_gap": null, "electronic_polarisability_Å3_per_formula_unit": null, "electronic_permittivity_tensor": null, "born_charges_e": null}, "ground_state": {"method": "r²SCAN+U", "program": "dft", "energy_above_hull_meV_per_atom": 4, "magnetic_order": "antiferromagnetic"}, "notes_on_the_results": {"notes": ["The numbers that follow are only as calculated, and are too unsure to count as results. The response to a field didn't converge with the k-points of our usual mesh, and a run on a finer one gave no result.", "Electronic permittivity ε∞, with the ions held: 5.49 in the plane of a and b and 5.27 along c, with a mean of 5.42. Well below the gap and above the vibrations, the mean gives a refractive index of 2.328, and the birefringence is 0.047, with the lower index for a field along c.", "Born charges in e, as means over directions, with their range over an element's sites: Sr +2.44 to +2.53, Mn +3.68 to +5.98, O −3.01 to −2.16.", "Where the gap without exact exchange is narrow or closed, as it is here, HSE06's electronic permittivity can be far off."]}, "run_times": {"this_property": ["HSE06 single point (46 atoms, 18 k-points, spin-polarised): 24 min on 16 vCPUs (AMD EPYC).", "HSE06 DFPT permittivity and Born charges with their ground state (46 atoms, 18 k-points, spin-polarised): 2.5 h on 32 vCPUs (AMD EPYC).", "PBEsol+U single point, 3 runs (46 atoms, spin-polarised): from 14 s (18 k-points) to 29 s (75 k-points) on 16 vCPUs (AMD EPYC), summing to 59 s.", "PBEsol+U search for the lowest filling of the orbitals (46 atoms, 9 k-points, spin-polarised, light settings): 18 s on 4 vCPUs (AMD EPYC).", "PBEsol+U single point with band energies, 3 runs (46 atoms, 75 k-points, spin-polarised): from 44 s (bands at 11 k-points) to 1.9 min (bands at 108 k-points) on 16 vCPUs (AMD EPYC), summing to 4.3 min.", "HSE06 DFPT permittivity and Born charges with their ground state, out of memory (46 atoms, 75 k-points, spin-polarised): 3.1 h on 32 vCPUs (AMD EPYC).", "Together these used 186 vCPU-hours."]}}